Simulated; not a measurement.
{"material": "amorphous Si₈₄B₁₆ oxide", "family": "silicate glasses and oxynitrides", "design": {"base": "Si", "second": "B", "second_percent": 16, "third": null, "third_percent": 0, "fourth": null, "fourth_percent": 0, "nitrogen": 0}, "nominal_atomic_percent": {"B": 5.48, "O": 65.75, "Si": 28.77}, "method": "One cell of this glass, which learned potentials quenched from the melt and DFT then relaxed. One cell's values scatter about the glass's. Springs kept the hot anions from pairing. So fast a quench leaves more disorder than a real glass has, and the composition may really crystallise or unmix. VASP then calculated the cells in r²SCAN+rVV10 at one k-point, without spin. A cell counts as relaxed if no force is over 0.15 eV/Å. A learned potential proposes how the ions follow a strain or a field, and directions in which it slides are pinned. That can leave one cell's modulus a fifth too high. The moduli are Voigt's averages, an upper bound. Neighbours are counted within 1.32 times the cation's usual distance to its three nearest anions, and their means are over the cations. The mean bond length averages each kind of bond's median. The formation energy is from the elements' crystals and molecules, whose runs had their own cutoff and k-meshes, with no correction. The electrons' responses are plain r²SCAN's. The spectrum is of independent electrons on a finer mesh, with the empty bands raised by HSE06's shift. Tauc's line is fitted where α is 30,000 to 200,000 per cm, and no gap is given where it ends well below the cells' lowest transitions. The index is at 633 nm, from ε∞ in a finite field, with that spectrum's dispersion.", "check_against_measurements": {"summary": "Against measurements on dense films and bulk glasses of oxides and oxynitrides, this method's mean error, and its root-mean-square error in a change, were: density 1% low and 5% (45 cases); Young's modulus 18% low and 21% (29 cases); index 1% high and 3% (34 cases); dielectric constant κ 3% low and 37% (76 cases); Tauc gap 13% low and 23% (31 cases, and 1 with no value). Over amorphous materials of all sorts, they were 1% high and 2% for 50 bond lengths, and 1% high and 13% for 53 coordination numbers. No formation energy or thermal conductivity was compared.", "properties": {"density": {"bar": "met", "least_change_taken_as_resolved": "12%"}, "Young's modulus": {"bar": "missed, with an error in a change of 21% (23% among films), against a bar of 11% and 64% for predicting no change", "least_change_taken_as_resolved": "26%"}, "refractive index": {"bar": "missed, with an error in a change of 4.1% among films, against a bar of 3.5% and 19% for predicting no change", "least_change_taken_as_resolved": "7%"}, "dielectric constant κ": {"bar": "missed, with an error in a change of 37% (45% among films), against a bar of 15% and 90% for predicting no change", "least_change_taken_as_resolved": "57%"}, "Tauc gap": {"bar": "missed, with an error in a change of 23%, against a bar of 9% and 39% for predicting no change", "least_change_taken_as_resolved": "26%"}, "mean bond length": {"bar": "missed, with an error in a change of 2.7% among films, against a bar of 2% and 22% for predicting no change", "least_change_taken_as_resolved": "4%"}, "mean coordination number": {"bar": "missed, with an error in a change of 13% (15% among films), against a bar of 10% and 69% for predicting no change", "least_change_taken_as_resolved": "17%"}}}, "atoms_in_the_cell": {"B": 6, "O": 67, "Si": 29}, "density_g_per_cm3": 2.231, "youngs_modulus_gpa": 59.192, "mean_coordination": 3.829, "mean_bond_length_angstrom": 1.585, "formation_energy_ev_per_atom": -2.913, "bulk_modulus_gpa": 36.755, "shear_modulus_gpa": 24.031, "failures": [], "structure_from_the_learned_potential": {"cubic_cell_side_angstrom": 11.336, "positions_angstrom": {"B": [[11.176, 1.24, 8.953], [3.647, 3.956, 9.444], [2.949, 8.902, 7.217], [10.321, 6.724, 11.067], [1.351, 0.838, 4.287], [3.214, 5.849, 11.056]], "O": [[4.552, 1.173, 2.803], [2.575, 5.362, 5.894], [10.464, 3.635, 0.617], [5.565, 10.754, 6.592], [0.739, 0.009, 3.391], [3.859, 8.225, 6.445], [7.864, 4.0, 0.767], [5.249, 6.747, 4.712], [2.196, 4.924, 3.373], [6.183, 1.788, 4.766], [1.843, 2.994, 6.673], [0.42, 6.408, 4.471], [0.722, 10.068, 1.052], [5.865, 6.825, 9.373], [9.541, 6.111, 0.665], [6.648, 11.02, 3.366], [6.92, 1.926, 2.047], [10.629, 9.654, 7.738], [2.255, 1.794, 3.861], [6.882, 8.401, 2.843], [1.061, 0.701, 5.612], [9.475, 9.976, 1.01], [9.29, 7.083, 4.109], [1.626, 8.566, 7.184], [4.773, 9.249, 4.188], [0.992, 1.084, 8.24], [5.393, 9.695, 1.324], [3.247, 4.549, 8.289], [3.424, 9.917, 8.011], [7.248, 9.328, 5.233], [6.566, 8.589, 7.645], [5.877, 4.236, 4.464], [11.026, 8.712, 5.345], [8.162, 10.644, 7.344], [4.422, 3.32, 6.3], [3.723, 4.671, 10.589], [8.785, 1.681, 0.085], [4.655, 5.377, 2.497], [5.044, 9.221, 10.204], [3.265, 3.23, 1.782], [8.474, 7.215, 8.765], [2.779, 7.404, 4.207], [2.608, 5.771, 0.938], [7.042, 10.894, 11.086], [2.316, 0.805, 1.44], [8.552, 4.891, 5.254], [9.039, 9.915, 9.757], [10.98, 8.369, 2.682], [9.99, 0.717, 8.527], [3.945, 2.622, 9.526], [9.468, 4.704, 2.813], [10.874, 7.939, 0.024], [5.254, 0.584, 8.782], [6.292, 2.339, 10.739], [7.596, 8.475, 0.253], [10.552, 6.12, 9.851], [3.428, 7.04, 10.41], [10.779, 7.045, 7.396], [11.041, 1.17, 1.302], [7.052, 3.405, 6.721], [11.21, 1.916, 10.136], [5.467, 7.215, 0.634], [3.33, 0.867, 6.955], [7.201, 5.877, 3.116], [9.201, 4.905, 7.795], [6.917, 5.979, 7.1], [4.567, 0.438, 11.165]], "Si": [[9.437, 10.553, 8.325], [1.803, 1.393, 6.881], [6.372, 8.365, 1.325], [5.461, 10.434, 11.231], [10.814, 9.043, 1.222], [5.029, 1.564, 10.069], [0.871, 0.167, 1.768], [9.784, 6.304, 8.44], [5.874, 3.137, 5.612], [6.906, 9.855, 6.717], [10.364, 2.081, 0.172], [3.048, 4.061, 6.749], [7.419, 2.439, 0.58], [0.031, 8.493, 6.918], [6.094, 1.187, 3.246], [7.952, 4.77, 6.739], [6.36, 9.532, 3.898], [3.187, 4.808, 2.119], [8.636, 5.642, 3.836], [5.72, 5.6, 3.675], [9.312, 4.606, 1.204], [6.945, 7.149, 8.22], [1.976, 6.019, 4.528], [10.785, 7.673, 4.129], [8.328, 9.878, 11.19], [3.112, 1.773, 2.46], [4.388, 11.183, 7.616], [4.95, 7.604, 10.451], [4.153, 7.923, 4.888]]}}, "structure_relaxed_by_dft": {"cubic_cell_side_angstrom": 11.325, "positions_angstrom": {"B": [[11.178, 1.24, 8.953], [3.656, 3.963, 9.431], [2.946, 8.89, 7.21], [10.308, 6.723, 11.055], [1.354, 0.83, 4.292], [3.201, 5.849, 11.045]], "O": [[4.559, 1.162, 2.79], [2.57, 5.371, 5.886], [10.461, 3.641, 0.622], [5.562, 10.744, 6.578], [0.741, 0.0, 3.394], [3.853, 8.211, 6.433], [7.859, 4.003, 0.766], [5.244, 6.732, 4.707], [2.191, 4.917, 3.372], [6.179, 1.776, 4.762], [1.839, 2.999, 6.669], [0.413, 6.411, 4.464], [0.72, 10.058, 1.048], [5.851, 6.819, 9.36], [9.519, 6.116, 0.661], [6.657, 11.001, 3.349], [6.924, 1.927, 2.048], [10.613, 9.635, 7.744], [2.267, 1.783, 3.865], [6.881, 8.383, 2.834], [1.07, 0.691, 5.619], [9.458, 9.975, 1.016], [9.271, 7.086, 4.12], [1.623, 8.55, 7.178], [4.777, 9.236, 4.179], [1.007, 1.091, 8.242], [5.374, 9.673, 1.329], [3.254, 4.561, 8.277], [3.426, 9.905, 8.003], [7.249, 9.311, 5.226], [6.561, 8.583, 7.638], [5.868, 4.22, 4.445], [11.013, 8.715, 5.343], [8.155, 10.641, 7.333], [4.411, 3.323, 6.283], [3.717, 4.669, 10.584], [8.786, 1.681, 0.091], [4.646, 5.376, 2.485], [5.031, 9.216, 10.198], [3.266, 3.223, 1.784], [8.464, 7.203, 8.76], [2.777, 7.401, 4.186], [2.591, 5.764, 0.938], [7.023, 10.892, 11.097], [2.319, 0.796, 1.441], [8.535, 4.885, 5.248], [9.019, 9.916, 9.75], [10.961, 8.365, 2.679], [9.991, 0.719, 8.52], [3.962, 2.628, 9.502], [9.47, 4.707, 2.816], [10.858, 7.94, 0.019], [5.256, 0.573, 8.779], [6.295, 2.331, 10.729], [7.585, 8.467, 0.244], [10.542, 6.111, 9.841], [3.412, 7.042, 10.399], [10.763, 7.033, 7.381], [11.035, 1.176, 1.318], [7.039, 3.395, 6.717], [11.208, 1.909, 10.14], [5.46, 7.197, 0.626], [3.337, 0.871, 6.948], [7.195, 5.867, 3.104], [9.189, 4.89, 7.793], [6.908, 5.973, 7.088], [4.55, 0.446, 11.157]], "Si": [[9.427, 10.55, 8.319], [1.809, 1.398, 6.881], [6.363, 8.346, 1.319], [5.44, 10.427, 11.232], [10.797, 9.039, 1.219], [5.029, 1.564, 10.058], [0.872, 0.164, 1.772], [9.775, 6.291, 8.431], [5.864, 3.128, 5.602], [6.904, 9.846, 6.708], [10.364, 2.085, 0.183], [3.043, 4.07, 6.74], [7.419, 2.44, 0.581], [0.031, 8.483, 6.916], [6.099, 1.178, 3.24], [7.94, 4.758, 6.736], [6.365, 9.516, 3.888], [3.179, 4.802, 2.115], [8.627, 5.642, 3.834], [5.714, 5.588, 3.663], [9.305, 4.612, 1.206], [6.936, 7.141, 8.212], [1.97, 6.02, 4.518], [10.767, 7.677, 4.127], [8.312, 9.877, 11.183], [3.118, 1.765, 2.461], [4.389, 11.171, 7.608], [4.935, 7.599, 10.437], [4.151, 7.911, 4.878]]}}, "run_times": ["melt and quench on the learned potential PET-MAD-S 1.6, 6 runs (97 to 102 atoms): 2,787 to 5,733 s each on 4 vCPUs (AMD EPYC, Intel Xeon).", "r²SCAN+rVV10 relaxation in VASP, 6 runs (97 to 102 atoms): 210 to 390 s each on 16 vCPUs (AMD EPYC, Intel Xeon).", "r²SCAN response to a field in VASP, 4 runs (97 to 102 atoms): 854 to 2,209 s each on 16 vCPUs (AMD EPYC, Intel Xeon).", "r²SCAN response to a field in VASP (again, by damped steps, as the Born charges had missed their sum rule), 3 runs (97 to 102 atoms): 1,022 to 3,538 s each on 16 vCPUs (AMD EPYC, Intel Xeon).", "r²SCAN+rVV10 force constants in VASP, 4 runs (97 to 102 atoms): 629 to 827 s each on 16 vCPUs (AMD EPYC, Intel Xeon).", "r²SCAN+rVV10 elastic constants in VASP, 6 runs (97 to 102 atoms): 660 to 965 s each on 16 vCPUs (AMD EPYC, Intel Xeon).", "HSE06 levels in VASP, 4 runs (97 to 102 atoms): 113 to 166 s each on 16 vCPUs (AMD EPYC, Intel Xeon).", "r²SCAN optical spectrum in VASP, 4 runs (97 to 102 atoms): 359 to 608 s each on 16 vCPUs (AMD EPYC, Intel Xeon)."]}